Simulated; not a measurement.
{"formula": "AgIn3Sn2S8", "space_group": "R3m", "property": "band gap", "method": {"name": "HSE06, without phonons or spin–orbit coupling, but for the values that name the coupling", "program": "dft", "known_error": "In our tests on 80 compounds of Cu or Ag, HSE06 missed the measured gap by 0.35 eV on average, and was usually too narrow."}, "notes": ["HSE06's band edges were sought on its k-mesh, at points where the ground state's bands lie at or near their edges, and where its own levels pointed to a narrower gap. So a place that symmetry doesn't fix is usually taken from those bands, and is only rough.", "The change that spin–orbit coupling makes to the gap is from HSE06 made self-consistent with it.", "Coordinates of k are in the reciprocal axes of the conventional cell.", "The remaining notes are on the crystal's structure and ground state.", "r²SCAN puts Cu's and Ag's filled d levels too high, so such a compound's gap is typically 0.6 to 1.1 eV too narrow, and can close."], "structure": {"cell": {"a": 7.982, "c": 18.152}, "sites": [["Ag", "3a", 0, 0, 0], ["In", "9b", 0.1631, 0.8369, 0.2139], ["Sn", "3a", 0, 0, 0.3745], ["Sn", "3a", 0, 0, 0.7734], ["S", "3a", 0, 0, 0.1386], ["S", "3a", 0, 0, 0.6276], ["S", "9b", 0.143, 0.857, 0.4636], ["S", "9b", 0.1791, 0.8209, 0.9603]], "relaxed_in": "r²SCAN", "starting_structure": "a calculated one from the Alexandria database"}, "values": {"band_gap_eV": 0.2, "gap_type": "indirect", "valence_top_at": "near k = (0.31, 0.38, 0.5)", "conduction_bottom_at": "Γ", "least_direct_gap_eV": 1.3, "least_direct_gap_at": "near k = (0.33, 0.33, 0.5)", "band_gap_with_spin_orbit_eV": 0.18, "least_direct_gap_with_spin_orbit_eV": 1.25}, "ground_state": {"method": "r²SCAN", "program": "dft", "energy_above_hull_meV_per_atom": 57, "band_gap_eV": 0.0, "band_gap_with_spin_orbit_eV": 0.0, "magnetic_order": "none"}, "run_times": {"this_property": ["HSE06 single point with band energies, 2 runs (14 atoms): 26 s (16 k-points, bands at 2 k-points) and 62 s (50 k-points, bands at 5 k-points) on 16 vCPUs (AMD EPYC).", "HSE06 single point (14 atoms, 50 k-points): 69 s on 16 vCPUs (AMD EPYC).", "HSE06+SOC single point with band energies (14 atoms, 16 k-points, bands at 2 k-points): 3.8 min on 16 vCPUs (AMD EPYC).", "Together these used 1.7 vCPU-hours."]}}